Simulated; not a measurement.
{"formula": "C12H18S6", "space_group": "R-3", "property": "Bader charges", "method": {"name": "r²SCAN+rVV10, with Bader's analysis of the density", "program": "our DFT code", "known_error": "In our tests on over 100 crystals, our DFT code's and VASP's mean charges of an element differed by 0.01 e in the median, and by about 0.3 e at most, in perchlorates, where our DFT code's match a calculation with all the electrons."}, "notes": ["Sites are numbered by element in the order of the structure's list, and are given only where an element's atoms differ by 0.05 e or more.", "A Bader charge is not an oxidation state: in a salt it's usually smaller, and in an alloy it also counts how the atoms share the space.", "Our own script averages the atoms' charges, and gives any maximum of the density on a bond between two like atoms of a non-metal or metalloid to those atoms.", "The remaining notes are on the crystal's structure and ground state.", "In a crystal of molecules, the gap in r²SCAN+rVV10 was typically 35 to 45% narrower than by G₀W₀ in our tests."], "structure": {"cell": {"a": 15.929, "c": 5.1}, "sites": [["C", "18f", 0.0186, 0.0959, 0.0006], ["C", "18f", 0.0391, 0.1986, 0.9975], ["H", "18f", 0.0152, 0.7923, 0.8966], ["H", "18f", 0.0983, 0.2176, 0.555], ["H", "18f", 0.0844, 0.5271, 0.749], ["S", "18f", 0.0353, 0.2411, 0.6651]], "relaxed_in": "r²SCAN+rVV10", "starting_structure": "a measured one from the Crystallography Open Database"}, "values": {"mean_charges_e": {"C": -0.05, "H": 0.05, "S": -0.07}, "charges_of_unlike_sites_e": {"C1": 0.0, "C2": -0.09, "H1": 0.07, "H2": 0.02, "H3": 0.06}, "mean_basin_volumes_Å3": {"C": 9.1, "H": 5.5, "S": 26.5}}, "ground_state": {"method": "r²SCAN+rVV10", "program": "our DFT code", "energy_above_hull_meV_per_atom": 102, "magnetic_order": "none"}, "run_times": {"this_property": ["Our DFT code, r²SCAN+rVV10 single point with Bader charges (36 atoms, 128 k-points): 13 s on 16 vCPUs (AMD EPYC)."]}}